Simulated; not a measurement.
{"formula": "Ba2HgS5", "space_group": "Pnma", "property": "relaxed structure and ground state", "method": {"name": "r²SCANh", "program": "dft", "in_general": "The crystal is relaxed with density functional theory in a plane-wave PAW code, using r²SCANh, a hybrid of r²SCAN with a tenth of exact exchange, with spin. DFT starts from a learned potential's guess (PET-MAD or PET-OMat) where that lies near the starting structure, and from the starting structure too where the guess goes far. A few collinear magnetic orders are tried wherever a moment survives, and the relaxation keeps the starting symmetry unless such an order lowers it. All this is at 0 K, for perfectly ordered crystals, without zero-point energy, spin–orbit coupling, a Hubbard U or long-range dispersion forces. Here r²SCAN relaxes each crystal first and searches its magnetic orders. r²SCANh then relaxes it again on a coarser k-mesh, and its energy is corrected to the usual mesh by the change that r²SCAN shows between the two. That leaves an error of about 2 meV per atom in an insulator, and up to 20 in a metal. Where both functionals give a crystal no moments and a gap of over 0.15 eV, and r²SCAN shows that the coarser mesh displaces its structure, that is corrected in the same way."}, "values": {"volume_Å3_per_atom": 28.06, "density_g_per_cm3": 4.7, "formation_energy_eV_per_atom": -1.392, "band_gap_eV": 2.6, "least_direct_gap_eV": 2.6, "magnetic_order": "none"}, "structure": {"cell": {"a": 12.228, "b": 8.718, "c": 8.423}, "sites": [["Ba", "8d", 0.189, 0.0063, 0.1429], ["Hg", "4c", 0.4914, 0.25, 0.9874], ["S", "4c", 0.1764, 0.25, 0.4432], ["S", "4c", 0.307, 0.25, 0.9096], ["S", "4c", 0.4728, 0.25, 0.4311], ["S", "8d", 0.0676, 0.5533, 0.806]], "relaxed_in": "r²SCANh", "starting_structure": "a measured one from the Crystallography Open Database", "before_relaxation": {"space_group": "Pnma", "cell": {"a": 12.19, "b": 8.677, "c": 8.371}, "sites": [["Ba", "8d", 0.1895, 0.0067, 0.1435], ["Hg", "4c", 0.491, 0.25, 0.9878], ["S", "4c", 0.177, 0.25, 0.4436], ["S", "4c", 0.3062, 0.25, 0.9091], ["S", "4c", 0.4736, 0.25, 0.4327], ["S", "8d", 0.0674, 0.5513, 0.8046]]}}, "measured": ["Measured at an unlisted temperature: a = 12.190 Å, b = 8.677 Å and c = 8.371 Å (Islam et al., Inorganic Chemistry, 2014; COD 4338118). The relaxed volume is 1.4% larger. In the measured cell, the relaxed fractional coordinates put every atom within 0.03 Å of its measured place."], "notes_on_the_results": {"notes": ["Relaxed Ba₂HgS₅: space group Pnma, 32 atoms in the primitive cell, 28.06 Å³ per atom, 4.70 g/cm³", "Neighbours: Ba has 9 S at 3.17 to 3.48 Å. Hg has 4 S (1 at 2.34, 1 at 2.35 and 2 at 3.27 Å, the nearest two 178° apart) [HgS₄, with angles of 63, 90, 91 and 178°; 3 more S at 3.74 Å]. S1 has 1 Hg at 2.34 Å and 4 Ba (2 at 3.25 and 2 at 3.31 Å). S2 has 1 Hg at 2.35 Å and 4 Ba (2 at 3.17 and 2 at 3.23 Å). S3 has 2 S at 2.07 Å (112° apart) and 4 Ba (2 at 3.45 and 2 at 3.48 Å). S4 has 1 S at 2.07 Å, 3 Ba (1 at 3.19, 1 at 3.24 and 1 at 3.30 Å) and 1 Hg at 3.27 Å.", "Formation energy: −1.392 eV per atom, from bcc Ba (space group Im-3m), bcc Hg (space group Im-3m; r²SCANh puts this form 12 meV per atom lower than α-Hg) and orthorhombic S₈ (space group Fddd).", "Magnetism: no moments.", "r²SCAN had relaxed the crystal to 28.10 Å³ per atom.", "Band gap (r²SCANh): 2.60 eV, direct, at a point near k = (0, 0, 0.42). On this structure r²SCAN's gap is 1.97 eV, and direct. Here k is in the reciprocal axes of the conventional cell."]}, "run_times": {"this_calculation": ["The learned potential PET-MAD, first guess at the structure, which DFT may not use (32 atoms): 11 s on 4 vCPUs (AMD EPYC).", "r²SCAN single point, 3 runs (32 atoms): from 11 s (54 k-points) to 15 s (18 k-points, spin-polarised) on 16 vCPUs (AMD EPYC), summing to 39 s.", "r²SCAN single point (32 atoms, 8 k-points): 14 s on 4 vCPUs (Intel Xeon).", "r²SCAN relaxation (32 atoms, 18 k-points, 6 steps): 34 s on 16 vCPUs (Intel Xeon).", "r²SCANh relaxation (32 atoms, 8 k-points, 5 steps): 74 s on 32 vCPUs (Intel Xeon).", "r²SCAN single point with band energies, 3 runs (32 atoms, 18 k-points): from 8 s (bands at 4 k-points) to 30 s (bands at 48 k-points) on 16 vCPUs, summing to 53 s.", "r²SCANh single point with band energies (32 atoms, 12 k-points, bands at 2 k-points): 66 s on 32 vCPUs (AMD EPYC).", "Together these used 1.8 vCPU-hours."]}}